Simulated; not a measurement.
{"material": "amorphous Al₉₀Ti₁₀ oxide", "family": "amorphous high-κ oxides", "design": {"base": "Al", "second": "Ti", "second_percent": 10, "third": null, "third_percent": 0, "fourth": null, "fourth_percent": 0, "nitrogen": 0}, "nominal_atomic_percent": {"Al": 35.29, "O": 60.78, "Ti": 3.92}, "method": "The learned potential PET-MAD-S 1.6 cooled 6 melts of about 102 atoms (starting temperature 3200 to 3500 K) at 69 to 77 K/ps, with its pressure corrected to DFT's, to 45% of their starting temperature, and then to 300 K in a few ps. r²SCAN+rVV10 then relaxed each glass's atoms and volume at 0 K. Springs kept the hot anions from pairing. So fast a quench leaves more disorder than a real glass has, and the composition may really crystallise or unmix. VASP then calculated the cells in r²SCAN+rVV10 at one k-point, without spin. A cell counts as relaxed if no force is over 0.15 eV/Å. A learned potential proposes how the ions follow a strain or a field, and directions in which it slides are pinned. That can leave one cell's modulus a fifth too high. The moduli are Voigt's averages, an upper bound. Neighbours are counted within 1.32 times the cation's usual distance to its three nearest anions, and their means are over the cations. The mean bond length averages each kind of bond's median. The formation energy is from the elements' crystals and molecules, whose runs had their own cutoff and k-meshes, with no correction. The electrons' responses are plain r²SCAN's. The spectrum is of independent electrons on a finer mesh, with the empty bands raised by HSE06's shift. Tauc's line is fitted where α is 30,000 to 200,000 per cm, and no gap is given where it ends well below the cells' lowest transitions. The index is at 633 nm, from ε∞ in a finite field, with that spectrum's dispersion.", "check_against_measurements": {"summary": "Against measurements on dense films and bulk glasses of oxides and oxynitrides, this method's mean error, and its root-mean-square error in a change, were: density 1% low and 5% (45 cases); Young's modulus 18% low and 21% (29 cases); index 1% high and 3% (34 cases); dielectric constant κ 3% low and 37% (76 cases); Tauc gap 13% low and 23% (31 cases, and 1 with no value). Over amorphous materials of all sorts, they were 1% high and 2% for 50 bond lengths, and 1% high and 13% for 53 coordination numbers. No formation energy or thermal conductivity was compared.", "properties": {"density": {"bar": "met", "least_change_taken_as_resolved": "12%"}, "Young's modulus": {"bar": "missed, with an error in a change of 21% (23% among films), against a bar of 11% and 64% for predicting no change", "least_change_taken_as_resolved": "26%"}, "refractive index": {"bar": "missed, with an error in a change of 4.1% among films, against a bar of 3.5% and 19% for predicting no change", "least_change_taken_as_resolved": "7%"}, "dielectric constant κ": {"bar": "missed, with an error in a change of 37% (45% among films), against a bar of 15% and 90% for predicting no change", "least_change_taken_as_resolved": "57%"}, "Tauc gap": {"bar": "missed, with an error in a change of 23%, against a bar of 9% and 39% for predicting no change", "least_change_taken_as_resolved": "26%"}, "mean bond length": {"bar": "missed, with an error in a change of 2.7% among films, against a bar of 2% and 22% for predicting no change", "least_change_taken_as_resolved": "4%"}, "mean coordination number": {"bar": "missed, with an error in a change of 13% (15% among films), against a bar of 10% and 69% for predicting no change", "least_change_taken_as_resolved": "17%"}}}, "density_g_per_cm3": {"mean": 3.267, "standard_error": 0.024, "cells": 6}, "youngs_modulus_gpa": {"mean": 158.102, "standard_error": 5.55, "cells": 6}, "refractive_index": {"mean": 1.761, "standard_error": 0.005, "cells": 4}, "static_dielectric_constant": {"mean": 10.17, "standard_error": 0.097, "cells": 4}, "tauc_gap_ev": {"mean": 4.364, "standard_error": 0.343, "cells": 4}, "mean_coordination": {"mean": 4.725, "standard_error": 0.073, "cells": 6}, "mean_bond_length_angstrom": {"mean": 1.826, "standard_error": 0.007, "cells": 6}, "formation_energy_ev_per_atom": {"mean": -3.224, "standard_error": 0.008, "cells": 6}, "reuss_lower_bound_on_youngs_modulus_gpa": 149.457, "neighbours": {"Al": {"O": {"number": 4.671, "median_distance_angstrom": 1.814}}, "O": {"Al": {"number": 2.712, "median_distance_angstrom": 1.814}, "Ti": {"number": 0.336, "median_distance_angstrom": 1.923}}, "Ti": {"O": {"number": 5.208, "median_distance_angstrom": 1.923}}}, "spectrum": {"note": "Near and below the gap it includes the defect states that so fast a quench leaves.", "photon_energy_ev": [3.4, 3.9, 4.4, 4.9, 5.4, 5.9, 6.4, 6.9, 7.4], "epsilon_2": [0.0, 0.0, 0.005, 0.092, 0.335, 0.731, 1.099, 1.114, 1.264]}, "notes_on_the_results": {"remarks": ["HSE06's highest filled and lowest empty levels at Γ, which may be a defect's, lie 4.71, 4.34, 4.49, 4.64 eV apart in the cells. It puts the six levels on each side of the gap 1.35 eV further apart, on average, than r²SCAN does.", "Tauc's line is fitted to the cells' mean r²SCAN spectrum of independent electrons, raised by that much, where α is 30,000 to 200,000 cm⁻¹. α first reaches 10,000 cm⁻¹ at 4.90 eV and 100,000 cm⁻¹ at 5.90 eV.", "The cells' own indices are 1.774, 1.760, 1.748, 1.761, and those cells' mean density is 3.290 g/cm³."]}, "run_times": ["melt and quench on the learned potential PET-MAD-S 1.6 (with VASP's single points, to correct its pressure), 6 runs (102 atoms): 6,731 to 7,013 s each on 4 vCPUs (AMD EPYC).", "r²SCAN+rVV10 relaxation in VASP, 6 runs (102 atoms): 278 to 685 s each on 16 vCPUs (AMD EPYC, Intel Xeon).", "r²SCAN response to a field in VASP, 4 runs (102 atoms): 562 to 1,607 s each on 16 vCPUs (AMD EPYC, Intel Xeon).", "r²SCAN+rVV10 force constants in VASP, 4 runs (102 atoms): 530 to 889 s each on 16 vCPUs (AMD EPYC).", "r²SCAN+rVV10 elastic constants in VASP, 6 runs (102 atoms): 669 to 1,387 s each on 16 vCPUs (AMD EPYC, Intel Xeon).", "HSE06 levels in VASP, 4 runs (102 atoms): 105 to 426 s each on 16 vCPUs (AMD EPYC, Intel Xeon).", "r²SCAN optical spectrum in VASP, 4 runs (102 atoms): 461 to 721 s each on 16 vCPUs (AMD EPYC, Intel Xeon)."]}